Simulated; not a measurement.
{"subject": "Segregation of Cu in place of Mo to the coincidence interface of tetragonal MoSi2(110) with N-terminated wurtzite AlN(000-1)", "series": ["Guests in place of Mo at the coincidence interface of tetragonal MoSi2(110) with N-terminated wurtzite AlN(000-1), in which the guest changes", "Cu in place of Mo at the interfaces of MoSi2 (C11b), in which the other material or the faces that meet changes"], "method": "Plane-wave PAW r²SCAN, at a cutoff of 510 eV, with no spin–orbit coupling, zero-point energy or entropy. The periodic cell has 153 sites and one guest for every 0.71 nm² of the interface, 9.0 Å from its images. Its size is fixed, and its second interface, whose atoms are held, is 15.7 Å away across the MoSi2. The learned potential PET-MAD proposed forms at the interface from 40 starts. r²SCAN relaxed 5 of those forms, mostly the likeliest to be lowest. The perfect crystal, in a cell of 81 sites, was searched likewise. Throughout, the perfect crystal included, the guest replaces one Mo atom. It may prefer another sort of site, which isn't compared here. A guest beside a vacancy wasn't tried, and a large one may lie lower there. Nor was it tried on the sites of the AlN or inside that, where it may lie lower. Relaxations ran to 0.015 eV/Å, looser than the program's default, on 6 k-points with a Gaussian smearing of 0.25 eV. Each energy is a single point on 30 k-points, at a smearing of 0.15 eV, with a search for lower electronic states, extrapolated to no smearing. In those the program solves a few k-points and interpolates to the rest, which isn't its default, and the search's trials take a coarser mesh. The other cells' meshes are about as dense. The other methods are such single points on r²SCAN's lowest structures, scaled to their own volume of MoSi2: PBEsol (480 eV, lengths × 0.9978) and RPBE (480 eV, lengths × 1.0101). Neighbours are an element's atoms up to 1.25 times as far as its nearest. A segregation energy is a form's energy less that of the guest's lowest form in the perfect crystal, so a negative one means that the interface binds it. The perfect crystal's lowest form was also relaxed in r²SCAN in a cell of 432 sites. That changes its lowest energy by -0.04 eV in r²SCAN, -0.04 eV in PBEsol and -0.03 eV in RPBE, and the segregation energies count from there. Whether the guest would dissolve or precipitate isn't tested.", "known_errors": "In our tests on 6 cases at interfaces, twice the area moved the lowest segregation energy by 0.04 eV on average (8% of the mean size, and at most 0.11 eV), and the change in the work of separation by 0.07 eV on average (8% of the mean size, and at most 0.18 eV). Harder searches on other potentials found a form over 0.05 eV lower, in the bulk or at the interface, in none of 20 random cases, and on the faces in 4 of 20. None of those tests had a compound wire or SiO2. In MoSi2 and WSi2 a defect's energy can converge slowly with the cell's size. So a weak binding's sign may differ at a lower coverage. ", "lab_check": "Too few measurements could be compared to pass or fail our segregation energies at interfaces. Against the only one, a loosely measured enthalpy at Al's interface with Al₂O₃, r²SCAN bound the guest too weakly, by 57% of the measured size.", "clean_interface": {"method": "r²SCAN", "surface_cells_of_wire_and_partner": [4, 9], "angle_between_their_shortest_lattice_vectors_deg": 0.1, "wire_strain_percent": 0, "partner_principal_strains_percent": [-2.8, -3.1], "wire_thickness_A": 15.7, "partner_thickness_A": 10.5, "wire_atoms_in_a_full_layer": 12, "wire_atoms_added_at_the_interface": 9, "wires_outer_layers": [{"atoms": 9, "spacing_from_the_partners_first_layer_A": 1.87}], "pairs_across_the_interface": {"Mo-Al": {"shortest_A": 3.15, "within_3.3_A": {"pairs_per_nm2": 9.9, "mean_A": 3.2}}, "Mo-N": {"shortest_A": 2.15, "within_2.7_A": {"pairs_per_nm2": 4.2, "mean_A": 2.19}}, "Si-Al": {"shortest_A": 2.7, "within_2.78_A": {"pairs_per_nm2": 2.8, "mean_A": 2.71}}, "Si-N": {"shortest_A": 1.78, "within_2.18_A": {"pairs_per_nm2": 8.5, "mean_A": 1.81}}}, "work_of_separation_J_m2": 4.96, "parted_face": "The faces keep the interface's own arrangement or number of atoms, so they aren't both perfect.", "work_of_adhesion_against_a_perfect_face_J_m2": 3.94, "work_of_parting_one_layer_within_the_wire_J_m2": 3.26, "found_by": "learned potentials' searches over translations and the number of the wire's formula units, with the lowest forms relaxed in r²SCAN. The orientation and termination were chosen, and the interface was kept sharp."}, "in_the_perfect_crystal": [{"form": "in place of Mo", "r²SCAN": {"site_without_the_guest": {"neighbours": "10 Si at a mean 2.60 Å and 4 Mo at a mean 3.20 Å", "Voronoi_volume_A3": 13.3}, "guest_to_neighbours_A": {"Si": [2.61, 2.61, 2.62, 2.62, 2.62, 2.62, 2.63, 2.63, 2.65, 2.65], "Mo": [3.21, 3.21, 3.23, 3.23]}, "guest_Voronoi_volume_A3": 13.6, "largest_move_of_the_host_A": 0.03, "guest_Bader_charge_e": 0.01, "guest_Hirshfeld_moment_muB": 0.0}, "PBEsol": {"guest_Hirshfeld_moment_muB": 0.0}, "RPBE": {"guest_Hirshfeld_moment_muB": 0.0}}], "at_the_interface": [{"form": "in place of Mo, 1.0 Å from the plane (the tightest site)", "such_places_per_nm2": 1.41, "r²SCAN": {"site_without_the_guest": {"neighbours": "1 N at a mean 2.15 Å, 6 Si at a mean 2.54 Å and 4 Mo at a mean 3.00 Å", "Voronoi_volume_A3": 12.9}, "guest_to_neighbours_A": {"N": [1.99], "Si": [2.5, 2.51, 2.62, 2.63, 2.98, 3.02]}, "guest_Voronoi_volume_A3": 14.0, "largest_move_of_the_host_A": 0.55, "guest_Bader_charge_e": 0.14, "guest_Hirshfeld_moment_muB": 0.0, "segregation_energy_eV": -2.47}, "PBEsol": {"guest_Hirshfeld_moment_muB": 0.0}, "RPBE": {"guest_Hirshfeld_moment_muB": 0.0}}, {"form": "in place of Mo, 1.1 Å from the plane", "such_places_per_nm2": 1.41, "r²SCAN": {"site_without_the_guest": {"neighbours": "1 N at a mean 2.21 Å, 6 Si at a mean 2.55 Å and 4 Mo at a mean 3.09 Å", "Voronoi_volume_A3": 13.2}, "guest_off_that_site_A": 0.45, "guest_to_neighbours_A": {"N": [1.98], "Si": [2.41, 2.43, 2.45, 2.47, 2.48]}, "guest_Voronoi_volume_A3": 12.7, "largest_move_of_the_host_A": 0.35, "guest_Bader_charge_e": 0.0, "guest_Hirshfeld_moment_muB": 0.0, "segregation_energy_eV": -2.42}}, {"form": "in place of Mo, 1.1 Å from the plane", "such_places_per_nm2": 1.41, "r²SCAN": {"site_without_the_guest": {"neighbours": "1 N at a mean 2.21 Å, 6 Si at a mean 2.56 Å and 4 Mo at a mean 3.08 Å", "Voronoi_volume_A3": 13.3}, "guest_off_that_site_A": 0.44, "guest_to_neighbours_A": {"N": [1.99], "Si": [2.43, 2.44, 2.45, 2.48, 2.5]}, "guest_Voronoi_volume_A3": 12.8, "largest_move_of_the_host_A": 0.33, "guest_Bader_charge_e": 0.02, "guest_Hirshfeld_moment_muB": 0.0, "segregation_energy_eV": -2.42}}, {"form": "in place of Mo, 3.1 Å from the plane (the roomiest site)", "such_places_per_nm2": 1.41, "r²SCAN": {"site_without_the_guest": {"neighbours": "10 Si at a mean 2.66 Å and 3 Mo at a mean 3.08 Å", "Voronoi_volume_A3": 13.8}, "guest_off_that_site_A": 0.31, "guest_to_neighbours_A": {"Si": [2.42, 2.43, 2.51, 2.51, 2.56, 2.69, 2.82, 2.96], "Mo": [2.88, 2.89, 3.12]}, "guest_Voronoi_volume_A3": 13.9, "largest_move_of_the_host_A": 0.7, "guest_Bader_charge_e": -0.2, "guest_Hirshfeld_moment_muB": 0.0, "segregation_energy_eV": -1.86}}, {"form": "in place of Mo, 3.1 Å from the plane", "such_places_per_nm2": 1.41, "r²SCAN": {"site_without_the_guest": {"neighbours": "10 Si at a mean 2.66 Å and 3 Mo at a mean 3.07 Å", "Voronoi_volume_A3": 13.7}, "guest_off_that_site_A": 0.32, "guest_to_neighbours_A": {"Si": [2.42, 2.44, 2.5, 2.52, 2.57, 2.68, 2.81, 2.93], "Mo": [2.87, 2.88, 3.12]}, "guest_Voronoi_volume_A3": 13.9, "largest_move_of_the_host_A": 0.67, "guest_Bader_charge_e": -0.19, "guest_Hirshfeld_moment_muB": 0.0, "segregation_energy_eV": -1.77}}], "lowest_form": {"segregation_energy_eV": {"r²SCAN": -2.47, "PBEsol": -2.2, "RPBE": -2.1}, "agreement": "The methods agree on the sign. In r²SCAN, PBEsol and RPBE the interface binds the guest. They span 0.37 eV, or 15% of the largest."}, "cohesion": {"method": "The cell is parted between its two materials by 13 Å of vacuum, with a dipole correction, and relaxed. The change in the work of separation is the guest's energy on the faces less that in its lowest form at the interface (Rice and Wang's measure), so a positive one strengthens it and a negative one embrittles it. This is ideal brittle parting, with no plasticity, and it matters only as far as the guest gathers there. r²SCAN relaxed 6 of the potential's forms on the faces. The two materials stay joined at the cell's second interface.", "lab_check": "This sort missed its lab check, of the sign of a guest's effect on adhesion. With the guest in the lowest form that counted on either face, r²SCAN (in some cases r²SCAN+rVV10) had the right sign in 12 of 13 cases where it lowers a measured adhesion, and in 6 of 11 where it raises one (3 of 11 before we found values on oxides' faces unsound, and stopped counting them). With the guest kept on the wire's face those were 9 of 13 and 9 of 11. Most of the measurements are loose, and a bare face can be far more reactive than a real one.", "doubts": ["Some of these results are doubtful; see the notes after them."], "with_the_guest_on_the_face_of_the_wire": {"form": "0.5 Å beneath the outermost plane of the face of MoSi2, though open to the vacuum, with one Mo site left empty 1.5 Å away", "r²SCAN": {"site_without_the_guest": {"neighbours": "2 Mo at a mean 2.77 Å and 6 Si at a mean 2.64 Å"}, "guest_off_that_site_A": 1.51, "guest_to_neighbours_A": {"Si": [2.3, 2.33, 2.55, 2.79], "Mo": [2.66, 2.68]}, "largest_move_of_the_host_A": 1.93, "guest_Bader_charge_e": -0.09, "guest_Hirshfeld_moment_muB": 0.0, "change_in_work_function_eV": 0.01, "segregation_energy_eV": -4.33}, "PBEsol": {"guest_Hirshfeld_moment_muB": 0.0}, "RPBE": {"guest_Hirshfeld_moment_muB": 0.0}}, "with_the_guest_on_the_face_of_the_other_material": {"form": "1.2 Å beyond the outermost plane of the face of AlN, with one Mo site left empty on the other face", "r²SCAN": {"site_without_the_guest": {"neighbours": "6 Si at a mean 2.52 Å and 4 Mo at a mean 3.11 Å"}, "guest_to_neighbours_A": {"N": [1.98, 1.98, 2.12], "Al": [2.52, 2.56, 2.56]}, "largest_move_of_the_host_A": 1.41, "guest_Bader_charge_e": 0.88, "guest_Hirshfeld_moment_muB": 0.56, "change_in_work_function_eV": -1.0}, "PBEsol": {"guest_Hirshfeld_moment_muB": 0.52}, "RPBE": {"guest_Hirshfeld_moment_muB": 0.51}}, "notes_on_the_results": {"doubts": ["A form that counts on the faces moves three or more of the host's atoms by over 0.6 Å in this narrow cell, so its energy may depend on the coverage. ", "In r²SCAN, PBEsol and RPBE, on the faces, the cell without the guest is magnetic, and the guest can change its moments.", "The clean MoSi2 parts more easily within itself, so this isn't where the joint would break, and its own atoms may also gain by staying on the other face.", "So its faces are metastable, and the value of a guest that disturbs them is unsure by up to about 1.1 eV."]}}, "structure": {"about": "The lowest form at the interface, relaxed in r²SCAN, in Å, from the guest outwards. The interface is normal to z.", "cell": [[9.035, 0.0, 0.0], [4.496, 7.837, 0.0], [1.153, 0.649, 26.192]], "atoms": "Cu 0.00 0.00 0.00; N 0.03 -0.02 1.99; Si -1.13 -0.67 -2.12; Si 1.15 0.66 -2.13; Si -2.61 -0.22 0.05; Si 2.63 0.18 0.01; Mo 1.50 2.40 -0.16; Mo -1.47 -2.43 -0.16; Si -0.95 2.82 0.13; Si 0.98 -2.85 0.12; Al -1.46 0.87 2.53; Mo -1.10 1.96 -2.13; Al 1.52 0.84 2.56; Al 0.01 -1.75 2.57; Mo 1.13 -1.98 -2.13; N -2.98 0.01 1.81; N 3.02 -0.05 1.78; N -1.46 2.64 1.85; N 1.51 -2.67 1.82; N 1.54 2.57 2.03; N -1.48 -2.62 2.03; Si -3.39 0.70 -1.99; Si 3.42 -0.73 -2.03; Si 1.04 3.38 -2.31; Si -1.03 -3.39 -2.31; Al -2.96 -1.73 2.57; Al 3.04 -1.79 2.44; Al 0.06 3.47 2.61; Mo 0.01 -0.01 -4.35; Mo -3.40 -1.94 -2.15; Mo 3.43 1.92 -2.14; N -1.50 0.87 4.41; N 1.54 0.84 4.45; N 0.04 -1.76 4.45; Si -4.03 -3.03 0.14; Si -2.25 1.30 -4.35; Al 0.02 -0.02 5.07; Si 2.27 -1.33 -4.35; Si 4.10 3.01 0.12; Si -2.26 -1.31 -4.38; Si 2.28 1.29 -4.38; Si -0.03 2.60 -4.41; Si 0.05 -2.62 -4.41; Al 4.52 0.85 2.45; Al 3.00 3.49 2.60; N -4.44 -2.63 1.88; N 4.50 2.60 1.86; N 3.04 -1.77 4.34; N -2.99 -1.73 4.45; N 0.01 3.48 4.46; Al 3.05 -0.03 5.04; Al 1.53 2.59 5.08; Al -3.00 0.00 5.10; Al -1.50 2.60 5.10; Al 1.54 -2.64 5.07; Al -1.48 -2.62 5.11; Mo -4.51 -0.01 -4.36; Mo -2.24 -3.93 -4.40; N 4.54 0.85 4.36; N 3.04 3.47 4.47; Si 1.13 0.63 -6.65; Si -1.11 -0.66 -6.65; Si -5.66 -3.23 -1.89; Si -4.52 -2.60 -4.37; Si 4.54 2.58 -4.38; Si 5.69 3.21 -1.98; N 0.01 -0.02 6.96; Mo -1.12 1.94 -6.65; Mo 1.15 -1.96 -6.65; Al -4.49 -2.61 5.08; Al 4.53 2.59 5.08; Al 6.02 3.44 2.52; Si -3.39 0.63 -6.64; Si 3.42 -0.66 -6.64; Si 1.14 3.26 -6.68; Si -1.11 -3.28 -6.68; N 3.05 -0.02 6.92; N 1.53 2.60 6.95; N -1.50 2.60 6.97; N -2.99 -0.01 6.99; N 1.54 -2.64 6.96; N -1.48 -2.62 7.00; Mo -3.37 -1.98 -6.64; Mo 3.39 1.95 -6.63; Al 1.53 0.85 7.55; Al -1.48 0.86 7.65; Al 0.04 -1.76 7.64; N 6.04 3.46 4.39; Al 0.02 3.47 7.59; Al 3.04 -1.75 7.60; Al -2.99 -1.75 7.67; N -4.48 -2.62 6.96; N 4.54 2.59 6.96; Al 3.03 3.46 7.63; Mo 0.01 -0.01 -8.92; Al 4.53 0.86 7.64; Mo -6.75 -3.93 -4.39; Si 2.27 1.30 -8.92; Si -2.24 1.30 -8.93; Si -0.01 2.59 -8.93; Si 2.26 -1.33 -8.93; Si 0.03 -2.61 -8.94; Si -2.26 -1.32 -8.94; Si -5.64 -3.29 -6.65; Si 5.67 3.26 -6.64; N 1.54 0.85 9.41; N -1.47 0.88 9.54; N 0.06 -1.76 9.53; Mo -4.51 -0.01 -8.90; Mo -2.24 -3.93 -8.90; N 0.04 3.46 9.46; N 3.05 -1.74 9.46; Al 0.06 0.00 10.17; N -2.99 -1.76 9.58; Si 4.52 2.60 -8.91; Si -4.49 -2.62 -8.94; Al 6.03 3.46 7.65; Al 1.51 2.56 10.12; Al 2.99 -0.01 10.13; N 3.03 3.44 9.52; N 4.52 0.86 9.53; Al -1.46 2.64 10.20; Al 1.59 -2.63 10.20; Al -1.45 -2.64 10.23; Al -2.99 0.01 10.24; Si 1.12 0.63 -11.20; Si -1.10 -0.65 -11.26; Mo -1.12 1.95 -11.20; Mo 1.15 -1.97 -11.20; Al -4.54 -2.66 10.20; Al 4.53 2.60 10.25; Si -3.39 0.63 -11.20; Si 1.13 3.26 -11.21; Si 3.41 -0.66 -11.20; Si -1.12 -3.28 -11.21; Mo 3.39 1.94 -11.13; N 6.03 3.46 9.55; Mo -3.37 -1.97 -11.17; Mo -6.75 -3.93 -8.91; Si -1.14 -0.70 12.64; Mo 1.17 0.64 12.71; Si -1.10 1.94 12.72; Si 1.17 -1.97 12.72; Si 5.66 3.26 -11.20; Si -5.64 -3.29 -11.24; Si 1.16 3.26 12.70; Si 3.44 -0.67 12.70; Si -3.34 -1.97 12.71; Mo -3.36 0.65 12.85; Mo -1.08 -3.29 12.85; Si 3.45 1.96 12.81; Mo -5.61 -3.29 12.74; Si 5.63 3.22 12.80"}, "run_times": ["relaxations with the learned potential PET-MAD, which propose the guest's sites, 3 runs (81 to 153 atoms): 52 to 639 s each on 16 vCPUs (AMD EPYC).", "r²SCAN relaxation, 12 runs (81 to 153 atoms): 67 to 338 s each on 8 vCPUs (AMD EPYC, AMD EPYC 9755, Intel Xeon).", "r²SCAN single point, with a search for lower electronic states, in the DFT code, 4 runs (81 atoms): 231 to 467 s each on 8 vCPUs (AMD EPYC, Intel Xeon).", "PBEsol stresses of the perfect crystal, for its lattice, in the DFT code (3 atoms): 20 s on 16 vCPUs (AMD EPYC).", "PBEsol single point, with a search for lower electronic states, in the DFT code, 4 runs (81 atoms): 82 to 722 s each on 8 vCPUs (AMD EPYC, Intel Xeon).", "RPBE stresses of the perfect crystal, for its lattice, in the DFT code (3 atoms): 19 s on 16 vCPUs (AMD EPYC).", "RPBE single point, with a search for lower electronic states, in the DFT code, 4 runs (81 atoms): 97 to 234 s each on 8 vCPUs (AMD EPYC, Intel Xeon).", "r²SCAN single point, with a search for lower electronic states, in the DFT code, 2 runs (153 atoms): 41 to 153 s each on one H200.", "r²SCAN single point, with a search for lower electronic states, in the DFT code, 5 runs (153 atoms): 391 to 1,033 s each on 16 vCPUs (AMD EPYC, AMD EPYC 9755, Intel Xeon).", "PBEsol single point, with a search for lower electronic states, in the DFT code (153 atoms): 222 s on 16 vCPUs (AMD EPYC).", "PBEsol single point, with a search for lower electronic states, in the DFT code, 2 runs (153 atoms): 19 to 56 s each on one H200.", "RPBE single point, with a search for lower electronic states, in the DFT code (153 atoms): 369 s on 16 vCPUs (AMD EPYC 9755).", "RPBE single point, with a search for lower electronic states, in the DFT code, 2 runs (153 atoms): 20 to 67 s each on one H200.", "r²SCAN relaxation (153 atoms): 31 s on one H200.", "r²SCAN relaxation, 12 runs (153 to 432 atoms): 20 to 58 s each on one H100.", "r²SCAN single point, with a search for lower electronic states, in the DFT code, 4 runs (153 to 432 atoms): 64 to 189 s each on one H100.", "PBEsol single point, with a search for lower electronic states, in the DFT code, 4 runs (153 to 432 atoms): 31 to 72 s each on one H100.", "RPBE single point, with a search for lower electronic states, in the DFT code, 4 runs (153 to 432 atoms): 32 to 115 s each on one H100.", "rev-vdW-DF2 stresses of the perfect crystal, for its lattice, in the DFT code (3 atoms): 36 s on 16 vCPUs (Intel Xeon).", "rev-vdW-DF2 single point, with a search for lower electronic states, in the DFT code, 2 runs (81 atoms): 104 to 126 s each on 8 vCPUs (AMD EPYC).", "rev-vdW-DF2 single point, with a search for lower electronic states, in the DFT code, 2 runs (432 atoms): 35 to 36 s each on one H100."]}